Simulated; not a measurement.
{"formula": "Bi2(SeO3)2(SeO4)", "space_group": "C2/c", "property": "barrier to an ion's migration", "of": {"ion": "O", "charge": -2, "mechanism": "vacancy", "path": "the easiest"}, "method": {"name": "r²SCAN in a supercell, on paths from nudged elastic bands in the learned potential PET-MAD", "program": "The DFT code, with UPET 0.3.1 and ASE 3.30 for the paths", "known_error": "For doubly charged ions in crystals without moments we have compared only four barriers with measurements, which plain r²SCAN missed by 0.1 to 0.3 eV, three of them too low."}, "notes": ["Within one search, any second potential only recalculates the energies, with no atom moved, and its figures aren't given here.", "The values leave out spin–orbit coupling.", "The remaining notes are on the crystal's structure and ground state.", "With spin–orbit coupling a gap in r²SCAN is usually too narrow, so it needn't be nearer the real one than the gap without."], "caution": "The crystal's structure or ground state is in some doubt; see the notes after the results.", "structure": {"cell": {"a": 15.994, "b": 7.568, "c": 8.089, "beta": 112.99}, "sites": [["Bi", "8f", 0.18, 0.1536, 0.1505], ["Se", "4e", 0, 0.8911, 0.25], ["Se", "8f", 0.1261, 0.4271, 0.4675], ["O", "8f", 0.0196, 0.2282, 0.9318], ["O", "8f", 0.0927, 0.0121, 0.305], ["O", "8f", 0.1294, 0.3747, 0.2654], ["O", "8f", 0.1914, 0.2711, 0.6112], ["O", "8f", 0.2053, 0.3995, 0.0185]], "relaxed_in": "r²SCAN", "starting_structure": "a measured one from the Crystallography Open Database"}, "values": {"barrier_eV": null}, "ground_state": {"method": "r²SCAN", "program": "dft", "energy_above_hull_meV_per_atom": 0, "magnetic_order": "none"}, "notes_on_the_results": {"notes": ["No barrier is given, since with the charge of O as a simple ion, the vacancy's supercell has no gap left, so either that isn't its charge or the supercell is too small.", "The search ran in the learned potential PET-MAD, in a supercell of 90 atoms that repeats every 8.1 Å, with the crystal's lattice held. The vacancy is made by removing O²⁻, against a uniform background charge. O has covalent bonds here, so a real vacancy may take a lower charge.", "As the potential relaxes it in this supercell, without DFT, the vacancy is lowest at O1. It is 0.03 eV higher at O2, 1.53 eV higher at O3, 1.55 eV higher at O4 and 2.06 eV higher at O5. In r²SCAN, O2 is the lowest, and O1 is 0.03 eV higher.", "Energies are counted from the vacancy's lowest form, and the potential's values, in the same supercell, are in brackets. Those values and all of the potential's other figures below come from structures that the potential relaxed and DFT didn't. The potential's figures are counted from its own lowest form, which it puts 0.03 eV below the one that is lowest in r²SCAN. The vacancy's hop calculated in r²SCAN is one from O1 to O1, of 3.75 Å, with its saddle at −1.23 eV (2.04).", "The potential's own energies, on structures that it relaxed and DFT didn't, give 2.04 eV in this supercell. DFT has no energy for the saddle that limits the path, so none of its figures counts as a value.", "The potential's own figures are also in doubt, since the vacancy's forms shift against each other by 0.61 eV between supercells of 90 and 270 atoms.", "The remaining notes are on the crystal's structure and ground state.", "The ground state's band edges weren't searched for again with spin–orbit coupling, so its gap with that may be too wide.", "Without spin–orbit coupling, a wide gap in r²SCAN of an oxide of Bi is typically within about 10% of the measured edge of absorption."]}, "run_times": {"this_property": ["The learned potential PET-MAD, relaxations and nudged elastic bands for a vacancy's hops, then single points of the smaller cell in PET-OMat (89 atoms, at least 21 paths, minima and saddles relaxed again with 269 atoms): 4.3 h on 16 vCPUs (Intel Xeon).", "The learned potential PET-MAD, finite-difference Hessian to precondition DFT's steps, 3 runs (89 atoms): 91 to 93 s each on 4 vCPUs (AMD EPYC), summing to 4.6 min.", "r²SCAN single point, 3 runs (89 atoms, 1 k-point, charged cell): 39 to 43 s each on 4 vCPUs (AMD EPYC), summing to 2.1 min.", "r²SCAN single point, 12 runs (89 atoms, 1 k-point, charged cell): 29 to 38 s each on 4 vCPUs (AMD EPYC), summing to 6.7 min.", "Together these used 70 vCPU-hours."]}}